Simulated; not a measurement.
{"formula": "Ca3Pd9B2Bi", "space_group": "P-3m1", "property": "relaxed structure and formation energy", "method": {"name": "r²SCAN", "program": "our DFT code", "known_error": "On alloys and other crystals with few anions or none in our tests, it missed measured formation enthalpies by 0.05 eV per atom and volumes by 1.5% on average. Its competing phases and elements may have used any of our builds. Put on one zero, their energies agreed within 0.13 meV per atom in nine of ten, but about one magnetic run in fifty ended in another state."}, "notes": ["A learned potential took the relaxation's first steps, and DFT finished it. No distortion of lower symmetry was looked for, except any that an order of spins or orbitals brings, so the crystal may be unstable against one.", "The values with spin–orbit coupling rest on a further run, with no atom moved. All the others leave it out. In our tests on six compounds, our DFT code and VASP differed by 0.01 eV per atom on average in the coupling's effect on the formation energy.", "The hull is built from a list of measured and predicted phases of these elements, in the same method. Most of those were relaxed by a learned potential and then loosely by DFT, which in a few left the potential's cell as it was.", "In our tests the cohesive energies of 22 transition metals missed by 0.4 eV per atom on average, and a compound carries its elements' errors in proportion.", "Without spin–orbit coupling, which lowers free atoms of Tl, Pb, Bi and Po, the cohesive energy is too high.", "The states at the Fermi level are averaged over about 0.1 eV.", "A label such as Ca1 counts that element's sites, in the structure's order.", "Our list of phases has no other structure of this formula, so none was compared."], "structure": {"cell": {"a": 5.854, "c": 9.217}, "sites": [["Ca", "1a", 0, 0, 0], ["Ca", "2d", "1/3", "2/3", 0.3485], ["Pd", "3e", 0.5, 0, 0], ["Pd", "6i", 0.1658, 0.8342, 0.7365], ["B", "2d", "1/3", "2/3", 0.8604], ["Bi", "1b", 0, 0, 0.5]], "relaxed_in": "r²SCAN", "before_relaxation": {"source": "a calculated one from the Alexandria database", "space_group": "P-3m1", "cell": {"a": 5.926, "c": 9.252}, "sites": [["Ca", "1a", 0, 0, 0], ["Ca", "2d", "1/3", "2/3", 0.3421], ["Pd", "3e", 0.5, 0, 0], ["Pd", "6i", 0.1661, 0.8339, 0.7357], ["B", "2d", "1/3", "2/3", 0.8607], ["Bi", "1b", 0, 0, 0.5]]}}, "values": {"formation_energy_eV_per_atom": -0.573, "energy_above_hull_meV_per_atom": 78, "cohesive_energy_eV_per_atom": 4.43, "band_gap_eV": 0.0, "states_at_fermi_level_per_eV_per_atom": 0.16, "unenhanced_sommerfeld_coefficient_mJ_per_K2_per_mol_of_atoms": 0.37, "density_g_per_cm3": 7.94, "volume_Å3_per_atom": 18.24, "magnetic_order": "none", "formation_energy_with_spin_orbit_eV_per_atom": -0.562, "band_gap_with_spin_orbit_eV": 0.0, "states_at_fermi_level_with_spin_orbit_per_eV_per_atom": 0.17, "dimensions_of_bonding": 3, "is_polar": false, "nearest_neighbours_Å": {"Pd–B": 2.05, "Pd–Bi": 2.75, "Ca–Pd": 2.93}, "neighbours": {"Ca1": "12 Pd (6 at 2.93 and 6 at 2.95 Å) [cuboctahedron]", "Ca2": "9 Pd (6 at 3.03 and 3 at 3.63 Å) and 3 Bi at 3.66 Å", "Pd1": "2 B at 2.12 Å (180° apart), 4 Ca (2 at 2.93 and 2 at 3.63 Å) and 8 Pd (4 at 2.93 and 4 at 2.96 Å)", "Pd2": "1 B at 2.05 Å, 1 Bi at 2.75 Å, 6 Pd (2 at 2.91, 2 at 2.94 and 2 at 2.96 Å) and 3 Ca (1 at 2.95 and 2 at 3.03 Å)", "B": "6 Pd (3 at 2.05 and 3 at 2.12 Å) [BPd₆ octahedron]", "Bi": "6 Pd at 2.75 Å and 6 Ca at 3.66 Å"}, "lowest_mixture_of_other_formulas": [{"formula": "Ca2Pd6B", "space_group": "Fm-3m", "share_of_atoms": 0.8, "formation_energy_eV_per_atom": -0.699, "structure_is_from": "Alexandria"}, {"formula": "PdBi", "space_group": "P6_3/mmc", "share_of_atoms": 0.104, "formation_energy_eV_per_atom": -0.298, "structure_is_from": "the Materials Project"}, {"formula": "CaB6", "space_group": "Pm-3m", "share_of_atoms": 0.052, "formation_energy_eV_per_atom": -0.477, "structure_is_from": "the Materials Project"}, {"formula": "CaPdBi", "space_group": "Pnma", "share_of_atoms": 0.044, "formation_energy_eV_per_atom": -0.82, "structure_is_from": "the Materials Project"}], "energy_above_that_mixture_meV_per_atom": 78}, "notes_on_the_results": {"notes": ["The formation energy is relative to fcc Ca, fcc Pd (ferromagnetic in r²SCAN, unlike the real metal; the moments lower that metal by about 10 meV per Pd atom), α-rhombohedral B and rhombohedral Bi.", "No lower state came from starting with parallel spins."]}, "run_times": {"relaxation_and_ground_state": ["The learned potential PET-MAD, first guess at the structure, which DFT may not use (15 atoms): 9 s on 4 vCPUs (AMD EPYC).", "Our DFT code, r²SCAN single point, 4 runs (15 atoms): from 15 s (36 k-points, spin-polarised) to 50 s (144 k-points, spin-polarised, light settings) on 4 vCPUs (Intel Xeon), summing to 2.1 min.", "Our DFT code, r²SCAN single point (15 atoms, 450 k-points): 19 s on 16 vCPUs (Intel Xeon).", "Our DFT code, r²SCAN relaxation (15 atoms, 196 k-points, 5 steps): 17 s on 16 vCPUs (Intel Xeon).", "Our DFT code, r²SCAN single point with band energies (15 atoms, 240 k-points, bands at 125 k-points): 22 s on 16 vCPUs (Intel Xeon).", "Our DFT code, r²SCAN single point with density of states (15 atoms, 100 k-points, 800-point k-mesh for the density of states): 32 s on 16 vCPUs (Intel Xeon).", "Our DFT code, r²SCAN+SOC single point with density of states (15 atoms, 100 k-points, 800-point k-mesh for the density of states): 60 s on 16 vCPUs (Intel Xeon).", "Together these used 49 vCPU-minutes."]}}